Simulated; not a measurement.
{"formula": "BiGaTeO6", "space_group": "P-31c", "property": "orbital make-up of the electronic states", "method": {"name": "r²SCAN, with Löwdin's projections of the states", "program": "our DFT code", "known_error": "In our tests on 61 crystals, our DFT code and VASP agreed within 0.05 eV on a centre and 1 point on a share nine times in ten, but another choice of orbitals often changes a share by 10 to 60% of itself, and typically moves a centre by 0.1 eV, or by 0.3 for an early metal's d and 0.7 for a metal's p."}, "notes": ["Our DFT code projects the states on free atoms' orbitals, made orthogonal by Löwdin's method, and our own script averages over energy, so counts and shares are approximate.", "A shell's centre is the mean energy of the middle 80% of its filled states, over all its element's atoms, and its marks are the means around their 10% and 90% points. Its count includes its share of the bonds, so a formally empty shell has one too.", "What a shell has below the lowest energy that is counted, as in the 2s bands of N, O and F, is left out, so its count can be short.", "Energies are from the valence-band top, and states are counted down to −12 eV, or −17 for Bi 6s, Ga 4s and Te 5s. A shell may have gaps between its marks, so its centre is a mean and needn't be a level. Weight in a distant band can pull a mark far out, and the centre too.", "The shares of the highest filled and the lowest empty state are means over any states that are degenerate with them. Those within 0.3 eV can differ, since a flatter band nearby can outweigh that state.", "The rest of the states lies in shells that aren't named, such as most elements' outer s, or in no orbital, as between the atoms.", "These states are calculated without spin–orbit coupling, which would split Bi 6p and Te 5p.", "The remaining notes are on the crystal's structure and ground state.", "With spin–orbit coupling a gap in r²SCAN is usually too narrow, so it needn't be nearer the real one than the gap without."], "values": {"filled_shells": {"Bi 6s": {"electrons_per_atom": 1.9, "centre_eV": -8.33, "lower_mark_eV": -10.7, "upper_mark_eV": -0.9}, "Bi 6p": {"electrons_per_atom": 1.2, "centre_eV": -4.35, "lower_mark_eV": -6.7, "upper_mark_eV": -2.5}, "Ga 4s": {"electrons_per_atom": 0.5, "centre_eV": -6.47, "lower_mark_eV": -9.0, "upper_mark_eV": -5.1}, "Ga 4p": {"electrons_per_atom": 0.7, "centre_eV": -4.43, "lower_mark_eV": -6.4, "upper_mark_eV": -2.6}, "Te 5s": {"electrons_per_atom": 0.7, "centre_eV": -10.03, "lower_mark_eV": -11.0, "upper_mark_eV": -8.4}, "Te 5p": {"electrons_per_atom": 1.3, "centre_eV": -5.87, "lower_mark_eV": -6.5, "upper_mark_eV": -4.1}, "O 2p": {"electrons_per_atom": 5.0, "centre_eV": -3.16, "lower_mark_eV": -6.7, "upper_mark_eV": -1.3}}, "shares_within_0.3_eV_of_the_valence_band_top_percent": {"O 2p": 78, "Bi 6s": 17, "Bi 6p": 1, "the rest": 3}, "shares_within_0.3_eV_of_the_conduction_band_bottom_percent": {"O 2p": 31, "Bi 6p": 26, "Te 5s": 21, "Ga 4s": 5, "the rest": 16}, "shares_of_the_highest_filled_state_percent": {"O 2p": 79, "Bi 6s": 18, "the rest": 2}, "shares_of_the_lowest_empty_state_percent": {"O 2p": 28, "Bi 6p": 28, "Te 5s": 21, "Ga 4s": 5, "the rest": 18}}, "structure": {"cell": {"a": 5.164, "c": 10.015}, "sites": [["Bi", "2b", 0, 0, 0], ["Ga", "2c", "1/3", "2/3", 0.25], ["Te", "2d", "2/3", "1/3", 0.25], ["O", "12i", 0.0075, 0.3743, 0.6427]], "relaxed_in": "r²SCAN", "starting_structure": "a calculated one from the Alexandria database"}, "ground_state": {"method": "r²SCAN", "program": "our DFT code", "energy_above_hull_meV_per_atom": 0, "magnetic_order": "none"}, "notes_on_the_results": {"notes": ["The remaining notes are on the crystal's structure and ground state.", "Without spin–orbit coupling, a wide gap in r²SCAN of an oxide of Bi is typically within about 10% of the measured edge of absorption."]}, "run_times": {"this_property": ["Our DFT code, r²SCAN single point with density of states (18 atoms, 108 k-points, 1,014-point k-mesh for the density of states): 22 s on 16 vCPUs (AMD EPYC)."]}}